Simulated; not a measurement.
{"formula": "C18H12BeN2O2S2", "space_group": "Aea2", "property": "refractive index and optical absorption", "method": {"name": "r²SCAN+rVV10 by independent particles, moved to HSE06's gap, without excitons, local fields, phonons or spin–orbit coupling", "program": "dft", "known_error": "In our tests on three crystals of molecules or rare-gas atoms the refractive index was 6 to 9% too high, partly because their relaxed cells are denser than the measured ones."}, "notes": ["Local fields, which are strong in a molecule or a molecular ion, would lower the index most along its bonds, and can halve the birefringence, though they hardly changed a carbonate's.", "The onsets rest on HSE06's gap, which is too narrow in such crystals, and leave out excitons, which lower a real edge and so take back much of that error, or reverse it. In our two tests, that gap lay 0.3 and 0.4 eV above the measured edge of absorption.", "The remaining notes are on the crystal's structure and ground state.", "In a crystal of molecules, the gap in r²SCAN+rVV10 was typically 35 to 45% narrower than by G₀W₀ in our tests."], "values": {"refractive_index_at_long_wavelengths": 1.92, "electronic_permittivity": 3.7, "refractive_index_at_589_nm": 2.04, "refractive_index_at_589_nm_by_polarisation": {"along a": 2.02, "along b": 2.16, "along c": 1.94}, "birefringence_at_long_wavelengths": 0.225, "birefringence_at_589_nm": 0.22, "abbe_number": 8.7, "onset_of_direct_absorption_at_1_per_μm_eV": 3.21, "onset_above_band_gap_eV": 0.1, "onset_of_direct_absorption_at_10_per_μm_eV": 3.27, "direct_absorption_at_589_nm_per_μm": 0, "efficiency_of_an_ideal_solar_cell_0.5_μm_thick_by_direct_absorption_percent": 2.7}, "structure": {"cell": {"a": 10.049, "b": 13.873, "c": 11.163}, "sites": [["N", "8b", 0.1303, 0.042, 0.0019], ["H", "8b", 0.0604, 0.1018, 0.2219], ["H", "8b", 0.1425, 0.2701, 0.2188], ["H", "8b", 0.1374, 0.4418, 0.8461], ["H", "8b", 0.1181, 0.0092, 0.6927], ["H", "8b", 0.1743, 0.4167, 0.603], ["H", "8b", 0.248, 0.3167, 0.965], ["Be", "4a", 0, 0, 0.9164], ["C", "8b", 0.0027, 0.1771, 0.8421], ["C", "8b", 0.0102, 0.1565, 0.2746], ["C", "8b", 0.0571, 0.2501, 0.2726], ["C", "8b", 0.1001, 0.3685, 0.8445], ["C", "8b", 0.1148, 0.2028, 0.9135], ["C", "8b", 0.1614, 0.2981, 0.9121], ["C", "8b", 0.1775, 0.131, 0.9872], ["C", "8b", 0.1889, 0.0362, 0.6281], ["C", "8b", 0.2047, 0.4893, 0.581], ["O", "8b", 0.0454, 0.4106, 0.3388], ["S", "8b", 0.1801, 0.1507, 0.5706]], "relaxed_in": "r²SCAN+rVV10", "starting_structure": "a measured one from the Crystallography Open Database"}, "ground_state": {"method": "r²SCAN+rVV10", "program": "dft", "energy_above_hull_meV_per_atom": 217, "magnetic_order": "none"}, "notes_on_the_results": {"notes": ["Every transition is moved up by 0.68 eV, which makes the least direct gap 3.19 eV, as in HSE06. The band gap in HSE06 is 3.11 eV, and without phonons nothing is absorbed between the two.", "The transition across r²SCAN+rVV10's least direct gap, at Γ, is weak: its Kane energy 2|p|²/m is 0.02 eV, as a mean over polarisations (0.00 along a, 0.07 along b and 0.00 along c). The first transition at that point whose mean Kane energy is 1 eV or more lies 2.40 eV higher. But absorption is strong just above that gap, so the transition across the least direct gap doesn't describe the edge.", "The polarisations' onsets lie close together: their spread, from where one reaches 1 per μm to where all do, is 0.04 eV.", "Up to 10 eV, the mean ε₂, smoothed by 0.1 eV, has 5 peaks, of which the lowest in energy and the most prominent are 4.7 at 3.4 eV, 2.8 at 4.2 eV, 5.0 at 6.0 eV and 2.0 at 7.4 eV.", "Sunlight (AM1.5G) offers 1.3 mA/cm² above the band gap of 3.11 eV, of which a film 500 nm thick on a mirror, with no reflection at its front, absorbs 1.0 by direct transitions. With only the radiative loss of a perfect absorber with that gap, a film's efficiency would be 2.7%."]}, "run_times": {"this_property": ["HSE06 single point with band energies (74 atoms, 3×3×3 k-mesh, bands at 5 k-points): 75 s on 32 vCPUs (Intel Xeon).", "r²SCAN+rVV10 single point with independent-particle optics (74 atoms, 36 k-points, 304 bands, k·p interpolation between the k-points): 2.4 min on 16 vCPUs (Intel Xeon).", "r²SCAN+rVV10 single point with independent-particle optics (74 atoms, 36 k-points, 1 k-point for the optics, 105 empty bands): 86 s on 16 vCPUs (Intel Xeon).", "Together these used 1.7 vCPU-hours."]}}